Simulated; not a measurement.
{"series": "Permittivity and gap: perovskite ATiO₃ with 2 Sc for Ti and 1 O vacancy in 8 formula units, in the lowest arrangement found, stress-free", "what_changes": "A", "about": "These values are gathered from the members' own records, and the series may have further members that aren't given here. A pair of members is compared in the methods that have both. The methods disagree on it if two put it in opposite orders, each by more than any stated margin, and it's otherwise too close to tell if one is within that margin. Signs are counted likewise. A percentage is null where the mean size is within the margin. Agreement between methods doesn't show that they're right.", "quantities": [{"quantity": "1000 over the mean static permittivity"}, {"quantity": "the permittivity between fields of ±1 MV/cm along the most polarisable axis", "methods_and_checks": ["DFT in VASP at 0 K, in small ordered cells, from structures that the learned potential PET-MAD proposed. Each functional has its own relaxations. Of the checks against measurements that bear on such cells, r²SCAN+rVV10 passed none and missed 1, as the members' records say. A doped cell is one arrangement in one shape of cell, either of which can decide the sign of a change."], "agreement": {"margin": 4.0, "all methods": {"on_each_pair's_order": {"agree": 1, "disagree": 0}}, "PBEsol against r²SCAN+rVV10": {"on_each_pair's_order": {"agree": 1, "disagree": 0}, "mean_difference": 4.85, "mean_absolute_difference_as_percent_of_the_mean_size": 4.5}}}, {"quantity": "the gap, in eV", "methods_and_checks": ["DFT in VASP at 0 K, in small ordered cells, from structures that the learned potential PET-MAD proposed. Each functional has its own relaxations, but for the hybrids and any G₀W₀, which are on the r²SCAN+rVV10 structures. Of the checks against measurements that bear on such cells, HSE06 passed 1 and missed none, as the members' records say. A doped cell is one arrangement in one shape of cell, either of which can decide the sign of a change."], "agreement": {"margin": 0.02, "all methods": {"on_each_pair's_order": {"agree": 1, "disagree": 0}}, "PBEsol against r²SCAN+rVV10": {"on_each_pair's_order": {"agree": 1, "disagree": 0}, "mean_difference": -0.395, "mean_absolute_difference_as_percent_of_the_mean_size": 12.7}, "HSE06 against r²SCAN+rVV10": {"on_each_pair's_order": {"agree": 1, "disagree": 0}, "mean_difference": 1.2, "mean_absolute_difference_as_percent_of_the_mean_size": 38.5}, "dielectric-dependent hybrid against r²SCAN+rVV10": {"on_each_pair's_order": {"agree": 1, "disagree": 0}, "mean_difference": 1.35, "mean_absolute_difference_as_percent_of_the_mean_size": 43.6}}}]}